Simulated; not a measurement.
{"formula": "C13H20O2", "space_group": "Cc", "property": "electric field gradients and quadrupole couplings", "method": {"name": "r²SCAN+rVV10", "program": "dft", "known_error": "In our tests on 74 crystals, 83 quadrupole couplings of various elements lay typically 10% from the measured ones, and within 25% four times in five, though small ones can be far off."}, "notes": ["The gradients are for atoms at rest. Vzz is the tensor's principal value of largest size. A coupling is the size of eQVzz/h, for the isotope's tabulated quadrupole moment Q (Stone, IAEA, INDC(NDS)-0833, 2021). A site's number counts its element's sites in the structure's order.", "Our tests had no ²H. Where water or a CH₃, NH₃ or NH₄ group turns, a measured coupling is an average, and can be far smaller.", "The remaining notes are on the crystal's structure and ground state.", "In a crystal of molecules, the gap in r²SCAN+rVV10 was typically 35 to 45% narrower than by G₀W₀ in our tests."], "caution": "Some of these results are doubtful; see the notes after them.", "values": {"sites": {"C1": {"Vzz_1e21_V_per_m2": 2.01, "asymmetry": 0.72}, "C2": {"Vzz_1e21_V_per_m2": 0.67, "asymmetry": 0.53}, "C3": {"Vzz_1e21_V_per_m2": 2.97, "asymmetry": 0.12}, "C4": {"Vzz_1e21_V_per_m2": 3.97, "asymmetry": 0.08}, "C5": {"Vzz_1e21_V_per_m2": 2.74, "asymmetry": 0.6}, "C6": {"Vzz_1e21_V_per_m2": 0.42, "asymmetry": 0.13}, "C7": {"Vzz_1e21_V_per_m2": 0.49, "asymmetry": 0.35}, "C8": {"Vzz_1e21_V_per_m2": -0.65, "asymmetry": 0.28}, "C9": {"Vzz_1e21_V_per_m2": 0.48, "asymmetry": 0.3}, "C10": {"Vzz_1e21_V_per_m2": 0.5, "asymmetry": 0.79}, "C11": {"Vzz_1e21_V_per_m2": 0.47, "asymmetry": 0.25}, "C12": {"Vzz_1e21_V_per_m2": 0.26, "asymmetry": 0.73}, "C13": {"Vzz_1e21_V_per_m2": 4.09, "asymmetry": 0.03}, "H1": {"Vzz_1e21_V_per_m2": 2.87, "asymmetry": 0.07, "isotope": "2H", "quadrupole_coupling_size_MHz": 0.198, "highest_NQR_line_MHz": 0.152}, "H2": {"Vzz_1e21_V_per_m2": 2.67, "asymmetry": 0.05, "isotope": "2H", "quadrupole_coupling_size_MHz": 0.184, "highest_NQR_line_MHz": 0.141}, "H3": {"Vzz_1e21_V_per_m2": 2.79, "asymmetry": 0.03, "isotope": "2H", "quadrupole_coupling_size_MHz": 0.193, "highest_NQR_line_MHz": 0.146}, "H4": {"Vzz_1e21_V_per_m2": 2.71, "asymmetry": 0.01, "isotope": "2H", "quadrupole_coupling_size_MHz": 0.187, "highest_NQR_line_MHz": 0.141}, "H5": {"Vzz_1e21_V_per_m2": 2.83, "asymmetry": 0.04, "isotope": "2H", "quadrupole_coupling_size_MHz": 0.196, "highest_NQR_line_MHz": 0.149}, "H6": {"Vzz_1e21_V_per_m2": 2.76, "asymmetry": 0.02, "isotope": "2H", "quadrupole_coupling_size_MHz": 0.191, "highest_NQR_line_MHz": 0.144}, "H7": {"Vzz_1e21_V_per_m2": 3.49, "asymmetry": 0.16, "isotope": "2H", "quadrupole_coupling_size_MHz": 0.241, "highest_NQR_line_MHz": 0.19}, "H8": {"Vzz_1e21_V_per_m2": 2.75, "asymmetry": 0.03, "isotope": "2H", "quadrupole_coupling_size_MHz": 0.19, "highest_NQR_line_MHz": 0.144}, "H9": {"Vzz_1e21_V_per_m2": 2.82, "asymmetry": 0.02, "isotope": "2H", "quadrupole_coupling_size_MHz": 0.195, "highest_NQR_line_MHz": 0.147}, "H10": {"Vzz_1e21_V_per_m2": 2.77, "asymmetry": 0.03, "isotope": "2H", "quadrupole_coupling_size_MHz": 0.191, "highest_NQR_line_MHz": 0.145}, "H11": {"Vzz_1e21_V_per_m2": 2.82, "asymmetry": 0.03, "isotope": "2H", "quadrupole_coupling_size_MHz": 0.195, "highest_NQR_line_MHz": 0.148}, "H12": {"Vzz_1e21_V_per_m2": 2.8, "asymmetry": 0.03, "isotope": "2H", "quadrupole_coupling_size_MHz": 0.194, "highest_NQR_line_MHz": 0.147}, "H13": {"Vzz_1e21_V_per_m2": 2.78, "asymmetry": 0.01, "isotope": "2H", "quadrupole_coupling_size_MHz": 0.192, "highest_NQR_line_MHz": 0.145}, "H14": {"Vzz_1e21_V_per_m2": 2.7, "asymmetry": 0.03, "isotope": "2H", "quadrupole_coupling_size_MHz": 0.187, "highest_NQR_line_MHz": 0.142}, "H15": {"Vzz_1e21_V_per_m2": 2.83, "asymmetry": 0.02, "isotope": "2H", "quadrupole_coupling_size_MHz": 0.196, "highest_NQR_line_MHz": 0.148}, "H16": {"Vzz_1e21_V_per_m2": 2.67, "asymmetry": 0.05, "isotope": "2H", "quadrupole_coupling_size_MHz": 0.185, "highest_NQR_line_MHz": 0.141}, "H17": {"Vzz_1e21_V_per_m2": 2.79, "asymmetry": 0.02, "isotope": "2H", "quadrupole_coupling_size_MHz": 0.193, "highest_NQR_line_MHz": 0.146}, "H18": {"Vzz_1e21_V_per_m2": 2.82, "asymmetry": 0.03, "isotope": "2H", "quadrupole_coupling_size_MHz": 0.195, "highest_NQR_line_MHz": 0.148}, "H19": {"Vzz_1e21_V_per_m2": 2.52, "asymmetry": 0.04, "isotope": "2H", "quadrupole_coupling_size_MHz": 0.174, "highest_NQR_line_MHz": 0.133}, "H20": {"Vzz_1e21_V_per_m2": 2.79, "asymmetry": 0.03, "isotope": "2H", "quadrupole_coupling_size_MHz": 0.193, "highest_NQR_line_MHz": 0.146}, "O1": {"Vzz_1e21_V_per_m2": 16.2, "asymmetry": 0.97, "isotope": "17O", "quadrupole_coupling_size_MHz": 10.0, "highest_NQR_line_MHz": 2.66}, "O2": {"Vzz_1e21_V_per_m2": -19.0, "asymmetry": 0.81, "Vzz_axis": "at 89° to its shortest bond (to C)", "isotope": "17O", "quadrupole_coupling_size_MHz": 11.8, "highest_NQR_line_MHz": 3.21}}}, "structure": {"cell": {"a": 7.607, "b": 15.07, "c": 10.067, "beta": 95.94}, "sites": [["C", "4a", 0, 0.0128, 0], ["C", "4a", 0.0161, 0.1925, 0.8211], ["C", "4a", 0.0331, 0.1528, 0.1276], ["C", "4a", 0.0758, 0.3888, 0.347], ["C", "4a", 0.082, 0.0577, 0.103], ["C", "4a", 0.089, 0.4677, 0.9815], ["C", "4a", 0.1736, 0.4441, 0.4572], ["C", "4a", 0.2087, 0.3815, 0.5785], ["C", "4a", 0.2255, 0.0191, 0.1976], ["C", "4a", 0.3235, 0.222, 0.5613], ["C", "4a", 0.3612, 0.3196, 0.5418], ["C", "4a", 0.3588, 0.4471, 0.4048], ["C", "4a", 0.3716, 0.3461, 0.3942], ["H", "4a", 0.0344, 0.0563, 0.485], ["H", "4a", 0.0391, 0.4278, 0.2566], ["H", "4a", 0.0764, 0.4273, 0.8907], ["H", "4a", 0.0896, 0.3441, 0.5947], ["H", "4a", 0.145, 0.1738, 0.8702], ["H", "4a", 0.1687, 0.4303, 0.0591], ["H", "4a", 0.1913, 0.2522, 0.179], ["H", "4a", 0.1911, 0.0205, 0.3006], ["H", "4a", 0.2033, 0.2021, 0.4997], ["H", "4a", 0.2487, 0.4188, 0.67], ["H", "4a", 0.2529, 0.0495, 0.672], ["H", "4a", 0.3048, 0.2091, 0.6657], ["H", "4a", 0.3465, 0.0582, 0.1963], ["H", "4a", 0.3527, 0.4787, 0.3064], ["H", "4a", 0.4329, 0.1811, 0.535], ["H", "4a", 0.4579, 0.1435, 0.8784], ["H", "4a", 0.4568, 0.0236, 0.5127], ["H", "4a", 0.5088, 0.2351, 0.319], ["H", "4a", 0.5051, 0.3415, 0.7329], ["H", "4a", 0.5023, 0.3316, 0.2182], ["O", "4a", 0.1809, 0.2074, 0.1085], ["O", "4a", 0.2032, 0.3223, 0.3193]], "relaxed_in": "r²SCAN+rVV10", "starting_structure": "a measured one from the Crystallography Open Database"}, "ground_state": {"method": "r²SCAN+rVV10", "program": "dft", "energy_above_hull_meV_per_atom": 128, "magnetic_order": "none"}, "notes_on_the_results": {"notes": ["By Löwdin's projections, O1's p orbital along the axis of Vzz holds 1.32 electrons, and the two across it 1.80 each on average; O2's p orbital along the axis of Vzz holds 1.90 electrons, and the two across it 1.42 each on average. These counts move charge from anions to cations, so they compare only between sites with like neighbours, and to about 0.03 electron. In our tests such counts followed large changes of a gradient, but not always those of about 10%.", "Where the asymmetry is near 1, Vzz's sign and axis say little."]}, "run_times": {"this_property": ["r²SCAN+rVV10 single point with electric field gradients (70 atoms, 80 k-points): 35 s on 16 vCPUs (AMD EPYC).", "r²SCAN+rVV10 single point (70 atoms, 80 k-points): 52 s on 16 vCPUs (AMD EPYC).", "Together these used 23 vCPU-minutes."]}}